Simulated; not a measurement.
{"formula": "MgScAlS4", "space_group": "Imma", "property": "refractive index and optical absorption", "method": {"name": "r²SCAN by independent particles, moved to HSE06's gap, without excitons, local fields, phonons or spin–orbit coupling", "program": "dft", "known_error": "In our tests on 54 crystals with direct gaps over 1.2 eV, it missed the refractive index measured below the gap by 3% on average, while Abbe numbers were about a quarter too high, and absorption near the edge was often only half the measured."}, "notes": ["The onsets share the error of HSE06's gap. In our tests on 150 semiconductors to which it gave 1 to 4 eV, HSE06 missed the measured gap by 0.3 eV on average, and was up to about 1 eV too narrow in ionic ones.", "The remaining notes are on the crystal's structure and ground state.", "The gap in r²SCAN is typically 20 to 30% too narrow, by our tests."], "caution": "Some of these results are doubtful; see the notes after them.", "values": {"refractive_index_at_long_wavelengths": 2.36, "electronic_permittivity": 5.56, "refractive_index_at_589_nm": 2.51, "refractive_index_at_589_nm_by_polarisation": {"along a": 2.5, "along b": 2.52, "along c": 2.5}, "birefringence_at_long_wavelengths": 0.03, "birefringence_at_589_nm": 0.024, "abbe_number": null, "onset_of_direct_absorption_at_1_per_μm_eV": 2.84, "onset_above_band_gap_eV": 0.75, "onset_of_direct_absorption_at_10_per_μm_eV": 3.68, "direct_absorption_at_589_nm_per_μm": 0.098, "efficiency_of_an_ideal_solar_cell_0.5_μm_thick_by_direct_absorption_percent": 10.1}, "structure": {"cell": {"a": 7.319, "b": 7.353, "c": 10.398}, "sites": [["Mg", "4c", 0.25, 0.25, 0.25], ["Sc", "4a", 0, 0, 0], ["Al", "4e", 0, 0.25, 0.6321], ["S", "8h", 0, 0.0058, 0.2465], ["S", "8i", 0.2475, 0.25, 0.0002]], "relaxed_in": "r²SCAN", "starting_structure": "a calculated one from the Alexandria database"}, "ground_state": {"method": "r²SCAN", "program": "dft", "energy_above_hull_meV_per_atom": 30, "magnetic_order": "none"}, "notes_on_the_results": {"notes": ["Every transition is moved up by 0.61 eV, which makes the least direct gap 2.09 eV, as in HSE06. That is also its band gap.", "The transition across r²SCAN's least direct gap, at Γ, is weak: its Kane energy 2|p|²/m is 0.26 eV, as a mean over polarisations (0.57 along a, 0.00 along b and 0.20 along c). That is summed over the 2 transitions within about 0.03 eV of the lowest. The first transition at that point whose mean Kane energy is 1 eV or more lies 1.83 eV higher.", "Direct absorption that is under 1 per μm, but can still matter in a thick piece, begins at the least direct gap of 2.09 eV.", "Some polarisation reaches 1 per μm at 2.54 eV, and at 3.48 eV all of them do, a spread of 0.94 eV. By axis, it is first reached at 2.54 eV along a, 2.67 eV along b and 3.48 eV along c.", "Up to 9 eV, the mean ε₂, smoothed, has peaks of 5.6 at 4.2 eV, 6.9 at 6.8 eV and 6.8 at 7.5 eV.", "Light of 589 nm lies above the direct gap, so the index there is the real part of a complex one, which we haven't tested and which can change fast with the wavelength. The mean index rises by 0.1111 from 656 to 486 nm, for an Abbe number of 13.6, which doesn't count, since the crystal absorbs at or near those wavelengths.", "Sunlight (AM1.5G) offers 12.6 mA/cm² above the band gap of 2.09 eV, of which a film 500 nm thick on a mirror, with no reflection at its front, absorbs 6.2. With only the radiative loss of a perfect absorber with that gap, a film's efficiency would be 10.1%."]}, "run_times": {"this_property": ["HSE06 single point (14 atoms, 4×4×4 k-mesh): 17 s on 16 vCPUs (AMD EPYC).", "r²SCAN single point with independent-particle optics, 2 runs (14 atoms, 4×4×4 k-mesh): 12 s (1 k-point for the optics, 30 empty bands) and 2.1 min (65 empty bands) on 4 vCPUs (AMD EPYC).", "Together these used 14 vCPU-minutes."]}}